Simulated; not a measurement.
{"material": "amorphous SiO₂/largely crystalline HfO₂ with an oxide layer of 75% Y and 25% Tl", "family": "dipole layers between amorphous silica and largely crystalline hafnia", "design": {"dopant": "Tl", "codopant": "Y", "share": 75}, "added_cations_1e14_per_cm2": {"Tl": 1.81, "Y": 5.44}, "method": "Learned potentials made this structure. NEP89 quenched the two films, and PET-MAD relaxed them, and then, with every mass set to 25 u, melted the middle of the stack at 5000 K, held it at 3200 K for 4.5 ps, cooled it to 1400 K in 9 ps and then to 100 K, and relaxed it. r²SCAN at 500 eV (PAW, Γ point, dipole correction) then relaxed it for up to 12 steps, towards 0.12 eV/Å. Atoms tagged 0 stayed where the potentials put them, and those tagged 2 moved as one body. The undoped stacks' and crystalline oxides' values were calculated beforehand in the DFT code, with the same PAW files. A threshold shift is the vacuum step of a blank, which is the same stack with a layer of HfO₂, less this stack's.", "check_against_measurements": "This method missed its check: for six elements, differences between mean shifts were 0.32 V off, where 0.25 was allowed and predicting no change gives 0.44. That supports a large change's direction, and not its size. The other quantities are unchecked. No measured shift was compared for Tl. Measured with Y alone, in other stacks: −0.14 V for 0.1 nm of its oxide, and −0.22 V for 0.7 nm (Zheng et al., IEEE Transactions on Electron Devices, 2022).", "limits": "There is no silicon channel, gate metal or fixed charge, and the layer was put at the interface by hand. The potentials have no explicit long-range electrostatics. PET-MAD's energies favour large dipoles more than r²SCAN's do, so it probably exaggerates differences between layers. The slab's free faces can set its gap. The melt's height is fixed by an assumed volume for each oxide, which the added thickness mostly repeats.", "note": "This is one small glass. Its step scatters from glass to glass by 0.6 to 1.2 V, depending on the layer, so only the mean of many is a prediction. A state's shares are as the DFT code divides it among the atoms, and another division would give other shares.", "zero_of_the_shifts": "The blank only adds HfO₂ to HfO₂, which should shift nothing, yet its vacuum step lies 0.26 ± 0.05 V from that of the stack with no layer, for an unknown cause. So the zero of these shifts is unsure by about that much, and those from the blank were mostly more negative than the measured ones.", "threshold_shift_of_all_cells_V": {"mean": -0.614, "standard_error": 0.071, "cells": 126, "mean_from_the_stack_with_no_layer": -0.345}, "r2SCAN": {"vacuum_step_hafnia_less_silica_eV": -2.638, "slab_gap_eV": 3.146, "highest_filled_state_shares": {"O": 0.69, "Si": 0.04, "Hf": 0.0, "Y": 0.0, "Tl": 0.27}, "lowest_empty_state_shares": {"O": 0.43, "Si": 0.0, "Hf": 0.53, "Y": 0.04, "Tl": 0.0}, "threshold_shift_V": 0.252, "largest_force_left_eV_per_angstrom": 0.039, "dopants": {"Tl": {"effective_coordination_number": 2.78, "oxygen_bond_angstrom": 2.606, "share_of_its_oxygens_on_Si": 1.0, "share_of_its_oxygens_on_Hf": 0.29}, "Y": {"effective_coordination_number": 4.88, "oxygen_bond_angstrom": 2.258, "share_of_its_oxygens_on_Si": 0.64, "share_of_its_oxygens_on_Hf": 0.52}}, "Si_O_Si_bridges": 37, "oxygens_on_one_Si": 22, "O_O_bonds": 0}, "structure_from_the_learned_potentials": {"cell_angstrom": [10.5, 10.5, 29.0], "elements": "O Si Si Si O O O Si O O O Si Si O Si O Si Si Si O Si O O Si O O O Si Si O O O O O Si O O Si O O Si O O O O Si O O Si O O O O Si O Si O O O Si Si O O Si O O O O O O O O Hf O O Hf O O O O Hf O O Hf Hf O Hf O O O Hf O Hf O O O O O Hf O Hf O O O Hf O O Hf O O Hf Hf O O Hf O O O O Hf Hf O O O O Hf O Hf O O Hf O O O Hf O O O Hf O Hf O O Hf O Y O O Y Y O O Y O Y O O Y Tl O Tl O", "tags": "111000111110010001101110010110011100010110000011001010110000011100100001212122111212211222111112212121112212111121222211221111222212112222221121111111111111111111", "positions_angstrom": [[2.55, 4.608, 15.681], [1.064, 5.037, 15.24], [6.376, 7.434, 9.176], [1.159, 3.825, 5.937], [6.919, 7.622, 5.953], [6.469, 1.469, 6.175], [10.494, 5.182, 16.522], [10.379, 4.385, 11.429], [8.109, 3.155, 13.56], [7.866, 1.959, 11.071], [3.697, 9.896, 11.354], [8.874, 3.632, 6.263], [10.361, 4.846, 8.438], [1.93, 8.502, 12.744], [3.841, 4.795, 5.741], [1.033, 4.197, 7.524], [7.846, 0.888, 6.852], [8.216, 0.65, 9.994], [4.605, 9.954, 9.964], [4.77, 3.497, 5.342], [7.462, 5.81, 11.749], [9.805, 0.937, 9.873], [9.302, 0.831, 13.253], [8.081, 8.376, 6.837], [1.217, 0.791, 8.174], [9.869, 1.557, 15.983], [1.856, 8.238, 7.355], [6.47, 5.062, 17.341], [0.482, 10.484, 9.363], [8.982, 2.022, 6.556], [10.392, 9.069, 8.807], [4.87, 3.05, 15.081], [5.403, 8.512, 9.901], [6.298, 4.72, 12.033], [2.26, 1.358, 7.071], [3.602, 4.779, 7.34], [3.718, 9.927, 8.565], [8.765, 2.196, 12.468], [2.317, 4.683, 5.149], [10.373, 4.083, 9.823], [5.579, 1.624, 14.612], [7.567, 8.204, 8.396], [1.594, 2.268, 5.923], [10.159, 4.002, 5.311], [4.715, 6.122, 5.42], [6.066, 3.047, 6.225], [1.111, 6.504, 14.537], [7.922, 9.839, 10.833], [0.318, 7.854, 7.83], [0.245, 6.421, 8.604], [1.288, 10.094, 10.696], [8.157, 9.908, 6.296], [1.828, 0.642, 13.086], [4.162, 3.597, 8.283], [10.239, 2.843, 12.105], [1.128, 8.11, 14.121], [7.372, 3.883, 5.701], [3.384, 2.216, 7.884], [7.768, 0.681, 8.437], [3.17, 9.232, 7.188], [5.41, 7.195, 6.429], [4.168, 3.804, 9.867], [7.643, 6.972, 12.911], [2.214, 9.956, 12.009], [5.585, 6.609, 7.944], [2.811, 0.039, 6.295], [5.46, 0.794, 10.066], [9.612, 7.793, 6.71], [8.996, 4.578, 7.585], [4.389, 8.449, 6.498], [5.712, 3.369, 7.797], [5.738, 1.612, 13.035], [4.115, 0.01, 23.422], [1.178, 5.108, 11.921], [5.588, 0.011, 22.038], [3.158, 10.174, 16.235], [2.823, 8.768, 23.795], [8.108, 7.01, 21.843], [2.146, 3.526, 18.143], [4.018, 9.079, 19.623], [3.508, 3.052, 16.515], [8.111, 3.51, 21.844], [1.309, 7.005, 18.259], [4.116, 3.511, 23.425], [6.7, 5.264, 22.329], [7.569, 8.954, 14.877], [0.784, 1.633, 17.93], [5.583, 7.012, 22.035], [0.016, 1.76, 23.846], [0.016, 8.762, 23.848], [0.579, 1.759, 14.217], [6.968, 5.12, 20.252], [8.308, 3.559, 19.69], [1.92, 1.743, 15.871], [1.494, 1.49, 19.899], [2.862, 0.012, 21.837], [5.263, 8.76, 23.851], [1.459, 8.82, 20.2], [9.368, 3.51, 23.426], [4.984, 4.37, 17.582], [1.449, 5.265, 22.323], [10.056, 3.137, 18.674], [6.916, 9.85, 18.053], [10.041, 8.373, 13.89], [1.453, 1.763, 22.322], [0.332, 7.014, 22.033], [1.793, 9.024, 15.287], [6.703, 1.761, 22.331], [1.64, 10.204, 17.828], [9.626, 0.284, 18.424], [5.417, 8.277, 18.447], [8.042, 6.864, 19.781], [5.588, 3.512, 22.038], [4.421, 6.555, 19.135], [1.452, 8.763, 22.321], [0.337, 0.012, 22.032], [0.014, 5.262, 23.848], [5.261, 5.262, 23.851], [7.505, 1.741, 20.038], [0.669, 4.99, 18.468], [9.365, 7.012, 23.425], [8.114, 0.005, 21.845], [9.493, 5.482, 19.528], [9.258, 8.506, 19.677], [3.622, 1.248, 17.69], [3.233, 0.492, 19.659], [2.86, 3.513, 21.841], [9.37, 0.009, 23.424], [8.074, 5.264, 23.799], [8.076, 1.763, 23.8], [8.05, 10.284, 19.646], [2.82, 5.267, 23.794], [0.372, 3.753, 14.491], [4.537, 0.475, 15.111], [6.701, 8.761, 22.328], [2.856, 7.021, 21.839], [0.335, 3.514, 22.033], [2.824, 1.764, 23.794], [4.112, 7.013, 23.423], [5.264, 1.761, 23.851], [0.253, 8.792, 18.339], [4.38, 1.952, 20.139], [8.074, 8.761, 23.801], [2.715, 7.277, 19.772], [8.94, 5.125, 11.647], [5.633, 2.666, 11.171], [6.784, 8.572, 20.204], [9.498, 8.394, 16.835], [8.381, 3.297, 15.621], [8.601, 7.158, 15.223], [1.934, 5.318, 20.144], [6.97, 1.548, 15.534], [8.243, 10.359, 16.317], [7.077, 5.295, 15.82], [8.298, 9.171, 12.781], [7.056, 6.5, 10.301], [7.525, 3.905, 17.862], [3.877, 3.966, 19.766], [4.962, 5.554, 13.992], [6.833, 6.588, 18.029], [2.922, 6.055, 10.699], [4.317, 8.732, 16.918]]}, "structure_after_r2SCAN": {"cell_angstrom": [10.5, 10.5, 29.0], "elements": "O Si Si Si O O O Si O O O Si Si O Si O Si Si Si O Si O O Si O O O Si Si O O O O O Si O O Si O O Si O O O O Si O O Si O O O O Si O Si O O O Si Si O O Si O O O O O O O O Hf O O Hf O O O O Hf O O Hf Hf O Hf O O O Hf O Hf O O O O O Hf O Hf O O O Hf O O Hf O O Hf Hf O O Hf O O O O Hf Hf O O O O Hf O Hf O O Hf O O O Hf O O O Hf O Hf O O Hf O Y O O Y Y O O Y O Y O O Y Tl O Tl O", "tags": "111000111110010001101110010110011100010110000011001010110000011100100001212122111212211222111112212121112212111121222211221111222212112222221121111111111111111111", "positions_angstrom": [[2.33, 4.635, 15.457], [0.84, 5.031, 15.005], [6.384, 7.416, 9.152], [1.159, 3.825, 5.937], [6.919, 7.622, 5.953], [6.469, 1.469, 6.175], [10.205, 5.181, 16.254], [10.364, 4.318, 11.428], [8.005, 3.154, 13.453], [7.814, 1.964, 10.963], [3.716, 9.778, 11.378], [8.874, 3.632, 6.263], [10.361, 4.846, 8.438], [1.788, 8.444, 12.621], [3.841, 4.795, 5.741], [1.033, 4.197, 7.524], [7.846, 0.888, 6.852], [8.224, 0.644, 9.96], [4.589, 9.894, 9.961], [4.77, 3.497, 5.342], [7.446, 5.735, 11.666], [9.813, 0.913, 9.902], [9.126, 0.777, 13.165], [8.081, 8.376, 6.837], [1.217, 0.791, 8.174], [9.76, 1.515, 15.803], [1.856, 8.238, 7.355], [6.233, 5.034, 17.039], [0.482, 10.483, 9.336], [8.982, 2.022, 6.556], [10.392, 9.069, 8.807], [4.677, 3.032, 14.754], [5.401, 8.458, 9.918], [6.291, 4.635, 11.893], [2.26, 1.358, 7.071], [3.602, 4.779, 7.34], [3.718, 9.927, 8.565], [8.626, 2.156, 12.391], [2.317, 4.683, 5.149], [10.373, 4.074, 9.82], [5.486, 1.613, 14.442], [7.567, 8.204, 8.396], [1.594, 2.268, 5.923], [10.159, 4.002, 5.311], [4.715, 6.122, 5.42], [6.066, 3.047, 6.225], [0.841, 6.511, 14.347], [7.863, 9.825, 10.738], [0.318, 7.854, 7.83], [0.245, 6.421, 8.604], [1.372, 10.103, 10.594], [8.157, 9.908, 6.296], [1.78, 0.581, 12.993], [4.162, 3.597, 8.283], [10.148, 2.749, 12.05], [0.888, 8.112, 13.949], [7.372, 3.883, 5.701], [3.384, 2.216, 7.884], [7.768, 0.681, 8.437], [3.17, 9.232, 7.188], [5.41, 7.195, 6.429], [4.121, 3.817, 9.862], [7.496, 6.884, 12.846], [2.2, 9.89, 11.938], [5.585, 6.609, 7.944], [2.811, 0.039, 6.295], [5.409, 0.748, 10.045], [9.612, 7.793, 6.71], [8.996, 4.578, 7.585], [4.389, 8.449, 6.498], [5.712, 3.369, 7.797], [5.808, 1.476, 12.896], [3.864, -0.036, 23.098], [1.199, 4.94, 11.964], [5.336, -0.035, 21.713], [2.955, 10.209, 15.956], [2.571, 8.721, 23.47], [7.856, 6.963, 21.519], [1.878, 3.487, 17.83], [3.792, 9.031, 19.323], [3.328, 3.058, 16.196], [7.859, 3.464, 21.52], [1.082, 6.972, 17.964], [3.864, 3.464, 23.101], [6.448, 5.217, 22.004], [7.301, 8.898, 14.73], [0.59, 1.64, 17.624], [5.331, 6.965, 21.711], [-0.235, 1.714, 23.521], [-0.236, 8.715, 23.523], [0.432, 1.711, 13.983], [6.731, 5.091, 19.937], [8.073, 3.528, 19.386], [1.774, 1.724, 15.593], [1.278, 1.499, 19.659], [2.61, -0.035, 21.512], [5.012, 8.713, 23.526], [1.245, 8.785, 19.889], [9.116, 3.464, 23.101], [4.76, 4.331, 17.286], [1.197, 5.218, 21.999], [9.8, 3.112, 18.334], [6.715, 9.809, 17.748], [9.813, 8.392, 13.689], [1.201, 1.716, 21.998], [0.08, 6.967, 21.708], [1.519, 9.033, 15.126], [6.451, 1.714, 22.006], [1.471, 10.227, 17.595], [9.428, 0.241, 18.162], [5.193, 8.258, 18.124], [7.809, 6.833, 19.462], [5.336, 3.465, 21.714], [4.188, 6.536, 18.763], [1.2, 8.717, 21.996], [0.085, -0.034, 21.707], [-0.238, 5.216, 23.523], [5.009, 5.216, 23.527], [7.286, 1.702, 19.722], [0.43, 4.973, 18.185], [9.114, 6.965, 23.1], [7.862, -0.042, 21.52], [9.263, 5.444, 19.25], [9.04, 8.459, 19.379], [3.413, 1.28, 17.432], [2.977, 0.429, 19.359], [2.608, 3.467, 21.516], [9.118, -0.038, 23.1], [7.822, 5.217, 23.474], [7.825, 1.717, 23.475], [7.832, 10.244, 19.332], [2.568, 5.22, 23.47], [0.163, 3.704, 14.348], [4.404, 0.483, 14.905], [6.449, 8.715, 22.004], [2.604, 6.974, 21.514], [0.083, 3.467, 21.708], [2.572, 1.717, 23.469], [3.861, 6.966, 23.099], [5.012, 1.714, 23.526], [0.05, 8.792, 18.058], [4.153, 1.857, 19.896], [7.822, 8.714, 23.477], [2.507, 7.232, 19.445], [8.959, 5.118, 11.659], [5.571, 2.621, 11.076], [6.545, 8.525, 19.888], [9.294, 8.358, 16.591], [8.331, 3.32, 15.498], [8.369, 7.093, 15.043], [1.703, 5.27, 19.835], [6.82, 1.599, 15.431], [8.079, 10.346, 16.054], [6.866, 5.251, 15.537], [8.016, 9.112, 12.659], [7.101, 6.461, 10.236], [7.291, 3.898, 17.586], [3.592, 3.827, 19.446], [4.852, 5.627, 13.682], [6.614, 6.566, 17.703], [2.771, 6.048, 10.56], [4.083, 8.745, 16.627]]}, "run_times": ["melt and quench of 2 cells with the learned potential PET-MAD, 64 runs (162 atoms): 1,993 to 5,493 s each on 4 vCPUs (AMD EPYC, Intel Xeon).", "r²SCAN relaxation, 126 runs (162 atoms): 98 to 1,571 s each on 16 vCPUs (AMD EPYC, Intel Xeon).", "HSE06 single point, 3 runs (162 atoms): 834 to 1,563 s each on 16 vCPUs (Intel Xeon)."]}